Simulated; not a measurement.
{"formula": "Hf3GeO8", "space_group": "I-42m", "property": "point defect", "of": {"defect": "V on Hf's site", "site": ["Hf", "4d", 0, 0.5, 0.25]}, "method": {"name": "r²SCAN supercell at one k-point, searched from several starting structures in PBEsol, relaxed in VASP, given its energies by single points in our DFT code, corrected for its size, and set against HSE06's band edges", "program": "VASP 6.6.1 for the supercells' structures, with our DFT code for their energies, our DFT code for the band edges and the permittivity, and pydefect 0.10.1 for the correction", "known_error": "Twenty-nine levels of Ti to Cu, nearly all in tetrahedral semiconductors, were 0.2 eV from measured ones on average, but both in gaps of over 3.5 eV were 0.8 too high; formation energies were 0.5 eV off for Schottky and Frenkel pairs, nearly all in halides, and a like calculation of neutral oxygen vacancies was 0.8 eV off. All those tests but the oxygen vacancies' had VASP's energies for the supercells, and not our DFT code's. The cells weren't relaxed again in our DFT code, which would usually change the energies only slightly. A capture's relaxation and emission peak are more sensitive to that."}, "notes": ["Where V has a partly filled d or f shell, its levels are less sure, since r²SCAN misplaces such a shell.", "The remaining notes are on the crystal's structure and ground state.", "The gap in r²SCAN is typically 20 to 30% too narrow, by our tests."], "caution": "Some of these results are doubtful; see the notes after them.", "structure": {"cell": {"a": 4.984, "c": 10.442}, "sites": [["Hf", "2a", 0, 0, 0], ["Hf", "4d", 0, 0.5, 0.25], ["Ge", "2b", 0, 0, 0.5], ["O", "8i", 0.1966, 0.1966, 0.1599], ["O", "8i", 0.2148, 0.2148, 0.4113]], "relaxed_in": "r²SCAN", "starting_structure": "a calculated one from the Materials Project"}, "values": {"host_band_gap_eV": 6.38, "stable_charges": [1, 0, -1, -2, -3], "transition_levels": [{"charges": "+1/0", "above_valence_band_eV": 2.6, "below_conduction_band_eV": 3.79}, {"charges": "0/-1", "above_valence_band_eV": 3.19, "below_conduction_band_eV": 3.19}, {"charges": "-1/-2", "above_valence_band_eV": 5.03, "below_conduction_band_eV": 1.35}, {"charges": "-2/-3", "above_valence_band_eV": 5.87, "below_conduction_band_eV": 0.51}], "formation_energy_with_fermi_level_at_valence_band_top_eV": {"+1": -2.19, "0": 0.41, "-1": 3.6, "-2": 8.63, "-3": 14.5}, "formation_energy_with_fermi_level_in_mid_gap_eV": 0.41, "growth_for_these_energies": {"favours_the_defect": "most", "chemical_potentials_from_elements_at_0_K_eV": {"V": -3.91, "Hf": -7.43}, "in_equilibrium_with": ["the phases into which the crystal would decompose, in its place", "solid HfGeO₄ from the Materials Project", "solid V₉O₁₇", "solid HfV₂O₇ from the Materials Project"]}, "unpaired_electrons": {"+1": 0, "0": 1, "-1": 2, "-2": 3, "-3": 2}, "capture_of_a_carrier": {"charge_before": 0, "captures": "electron", "zero_phonon_line_eV": 3.19, "relaxation_energy_eV": 1.18, "mean_phonon_energy_meV": 75, "huang_rhys_factor": 15.8, "classical_barrier_to_nonradiative_capture_eV": 0.86, "emission_peak_if_radiative_eV": 2.01, "emission_width_at_300_K_eV": 0.74}}, "ground_state": {"method": "r²SCAN", "program": "our DFT code", "energy_above_hull_meV_per_atom": 12, "magnetic_order": "none"}, "notes_on_the_results": {"notes": ["Charges from +1 to −3 were calculated, in a supercell of 60 atoms whose images lie 9.5 Å apart. There, at one mean-value k-point, away from Γ, VASP relaxed 25 defect structures with PBEsol, and then, with r²SCAN, the best at each charge that the defect held. A relaxation stops, often at its first step in the second functional, once it is predicted to gain under 4 meV more in the first or 8 meV in the second, and that gain is counted. One that runs out of steps may have up to 50 meV left. The size correction (after Kumagai and Oba) uses a static permittivity of 15 to 26 by axis. Of two sites it is on the one that is lowest at a charge of +1, by 2.11 eV in PBEsol. Its other charges were started only there, and on another site its levels may differ.", "Aligned by the mean electrostatic potential, HSE06's valence-band top lies 0.73 eV below r²SCAN's, and its conduction-band bottom 0.47 eV above r²SCAN's, whose gap is 5.18 eV with the supercell's settings. These values leave out spin–orbit coupling, which narrows the ground state's gap by 0.04 eV. Unless it is said below, a deep level stays put while those edges move, so its depth changes by that edge's shift.", "The formation energies and levels are from single points in our DFT code with r²SCAN, at the same k-point, on the structures that VASP relaxed: the perfect cell's and the defect's at charges of +1, 0, −1, −2 and −3. The elements' energies are our DFT code's too, as the chemical potentials are. The structures, the spins, the orbitals that decide which states count and the relaxation that follows a capture are VASP's. So are r²SCAN's own gap and band edges above, and the energy by which the perfect crystal traps a carrier, which therefore compares only roughly with the energies here.", "At a charge of +1, it has 4 O at 1.77 Å, where Hf had 8 O at 2.03 to 2.45 Å (of which 4 O are now 2.69 to 2.72 Å away). At a charge of 0, with one unpaired electron and 92% of the atoms' spin on one V, it has 4 O at 1.85 Å, where Hf had 8 O at 2.03 to 2.45 Å (of which 4 O are now 2.67 Å away). At a charge of −1, with two unpaired electrons and 97% of the atoms' spin on one V, it has 8 O at 1.96 to 2.60 Å, where Hf had 8 O at 2.03 to 2.45 Å. At a charge of −2, with three unpaired electrons and 94% of the atoms' spin on one V, it has 6 O at 2.03 to 2.29 Å, where Hf had 8 O at 2.03 to 2.45 Å (of which 2 O are now 2.90 Å away), and lies 0.3 Å off the site. At a charge of −3, with two unpaired electrons and 96% of the atoms' spin on one V, it has 6 O at 1.94 to 2.53 Å, where Hf had 8 O at 2.03 to 2.45 Å (of which 2 O are now 2.72 to 2.80 Å away).", "These energies put the crystal 12 meV per atom above its competing phases of other formulas, which is within the functional's error, so it is taken as level with them, which narrows the chemical potentials' range or fixes them.", "At a charge of 0 the defect can capture an electron from the conduction-band bottom, which frees 3.19 eV. The atoms then move, by 2.2 amu^½ Å in mass-weighted distance, and give 1.18 eV to phonons, so the emission peaks at 2.01 eV. Of that relaxation, 0.39 eV is the correction for the cell's size, mostly for the ions' polarisation beyond it. The motion and its forces are only those within the cell. By the forces that set off that motion, the phonons' mean energy is 75 meV, and so the Huang–Rhys factor is 16. That makes the band 0.70 eV wide at half its height in the cold, and 0.74 eV at 300 K. The two states' parabolas cross 0.86 eV up, which is the classical barrier to capture without light. Any error in HSE06's gap passes into these energies. Stiff modes rule the phonons' mean energy, so the Huang–Rhys factor is a lower bound. This isn't the light of a transition within V's own d or f shells, which wasn't calculated. The electron is taken from its band's edge, though by this method it first traps itself in this crystal, by 0.90 eV, which would lower the zero-phonon line by as much. In our tests in GaN, this method's emission peaks were 0.15 to 0.9 eV too low.", "O₂ is taken as no richer than at 1000 K and 1 bar, and all else is at 0 K. With the Fermi level less than 2.19 eV above the valence-band top, or less than 2.78 eV below the conduction-band bottom, its energy is below zero, so it would form until it had pushed the Fermi level back.", "By this method, the last electron at a charge of −3 is bound hardly more deeply, if at all, than one that traps itself in the perfect crystal, which gains 0.90 eV with its self-interaction avoided. So it may belong or pass to the host, and that charge may not be stable. Only the nearest neighbours are listed, so longer bonds may be left out. HSE06 often makes so wide a gap too narrow, by a few tenths of an eV or, in the widest, by over 2 eV, so levels may lie further from one edge or both than is given, and one just inside the true gap may be missed. The edges' error also passes into the formation energies of charged states, and of those with a shallow or localised carrier."]}, "run_times": {"this_property": ["Our DFT code, HSE06 single point with band energies (12 atoms, 75 k-points, bands at 6 k-points): 70 s on 16 vCPUs (AMD EPYC).", "Our DFT code, r²SCAN single point with band energies (12 atoms, 147 k-points, bands at 4 k-points): 12 s on 4 vCPUs (Intel Xeon Platinum 8259CL).", "Our DFT code, r²SCAN DFPT Γ-point phonons, permittivity and Born charges with their ground state (12 atoms, 75 k-points, further k-points of its own for the field's response): 65 s on 4 vCPUs (Intel Xeon 6975P-C).", "pydefect, finite-size charge corrections, 29 runs: 2 to 3 s each on 4 vCPUs, summing to 71 s.", "Our DFT code, r²SCAN single point, 6 runs (60 atoms, 1 k-point): from 20 s (charged cell) to 2.1 min (spin-polarised, charged cell) on 4 vCPUs (Intel Xeon), summing to 6.2 min.", "Its runs, timed or not, include those on the perfect crystal, and any on an element, but not those behind its hull of competing phases."]}}